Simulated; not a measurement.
{"formula": "CuAu5", "space_group": "Cmmm", "property": "plasma frequency and Fermi velocity", "method": {"name": "r²SCAN", "program": "The DFT code and BoltzTraP2 26.3.1", "known_error": "In our tests on 28 metals, its plasma frequencies missed the measured ones by 13% in the median and were mostly too high, most of all in the magnets Fe and FeSn, at 1.7 and 2.6 times the measured."}, "notes": ["BoltzTraP2 interpolated the bands from 2299 irreducible k-points. The sums over the Fermi surface are at 300 K, without spin–orbit coupling. The plasma frequency is Drude's, unscreened. All electrons are taken to have one mean free path λ, which isn't calculated. Correlations that make electrons heavier are left out."], "caution": "The crystal's structure or ground state is in some doubt; see the notes after the results.", "structure": {"cell": {"a": 4.042, "b": 12.314, "c": 4.007}, "sites": [["Cu", "2a", 0, 0, 0], ["Au", "2c", 0.5, 0, 0.5], ["Au", "4i", 0, 0.3387, 0], ["Au", "4j", 0, 0.1622, 0.5]], "relaxed_in": "r²SCAN", "starting_structure": "a calculated one from the Alexandria database"}, "values": {"plasma_frequency_eV": 7.94, "rms_fermi_velocity_1e5_m_per_s": 12.0, "resistivity_times_mean_free_path_1e-16_ohm_m2": 9.79, "lowest_plasma_frequency_eV": 7.75, "highest_plasma_frequency_eV": 8.16, "resistivity_times_mean_free_path_along_best_axis_1e-16_ohm_m2": 9.41, "resistivity_times_mean_free_path_along_worst_axis_1e-16_ohm_m2": 10.1}, "ground_state": {"method": "r²SCAN", "program": "dft", "energy_above_hull_meV_per_atom": 9, "magnetic_order": "none"}, "notes_on_the_results": {"notes": ["The plasma frequency is 8.16 eV along b, 7.90 along c and 7.75 along a, with a root mean square of 7.94. On their own k-mesh, these sums have 0.28 states per eV and atom at the Fermi level.", "The resistivity times λ is 9.41 × 10⁻¹⁶ Ω m² along b, 9.85 along c and 10.1 along a, with a harmonic mean of 9.79.", "The remaining notes are on the crystal's structure and ground state.", "Another structure of this formula, one from Alexandria in space group P4/mmm, lies 8 meV per atom below the crystal."]}, "run_times": {"this_property": ["r²SCAN single point with band energies (6 atoms, 480 k-points, bands at 136 k-points): 22 s on 4 vCPUs (AMD EPYC).", "r²SCAN single point with band energies, 7 runs (6 atoms, 480 k-points): from 8 s (bands at 342 k-points) to 17 s (bands at 904 k-points) on 16 vCPUs (AMD EPYC), summing to 89 s.", "BoltzTraP2, band interpolation and Boltzmann transport, 4 runs (6 atoms, 5 bands): from 9 s (136 irreducible k-points) to 43 s (2,299 irreducible k-points) on 4 vCPUs (AMD EPYC), summing to 80 s.", "Together these used 31 vCPU-minutes."]}}